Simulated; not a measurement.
{"material": "amorphous Co₄₂Fe₃₈B₂₀", "nominal_atomic_percent": {"B": 20.0, "Co": 42.0, "Fe": 38.0}, "how_its_cells_were_made": "The learned potential PET-OMat-S 1.0 cooled 4 melts of about 100 atoms (starting temperature 2600 to 2800 K) at 71 to 77 K/ps, with its pressure corrected to DFT's, to 45% of their starting temperature, and then to 300 K in a few ps. VASP, in r²SCAN at one k-point, with collinear spin from a ferromagnetic start, then relaxed each glass's atoms and volume at 0 K. So fast a quench leaves more disorder than a real glass has, and the composition may really crystallise or unmix.", "cell": "Number 3 of 4. One cell's values scatter about the glass's.", "atoms_in_the_cell": {"B": 20, "Co": 42, "Fe": 38}, "structure": {"method": "A learned potential's quench, relaxed in r²SCAN by VASP.", "cubic_cell_side_angstrom": 10.06, "positions_angstrom": {"B": [[5.67, 7.99, 0.14], [6.48, 2.03, 4.4], [0.48, 9.87, 0.88], [3.26, 8.75, 7.21], [7.51, 1.49, 1.52], [8.38, 8.75, 8.79], [9.85, 3.54, 3.49], [9.33, 7.6, 5.95], [0.81, 3.71, 6.57], [6.16, 9.07, 3.41], [3.14, 5.53, 1.22], [3.34, 2.14, 7.5], [7.54, 4.22, 7.07], [4.2, 4.26, 0.71], [2.63, 8.27, 4.15], [0.22, 3.62, 9.66], [3.35, 3.42, 4.75], [5.76, 6.53, 5.92], [6.36, 0.59, 7.08], [1.1, 0.29, 5.79]], "Co": [[0.49, 7.53, 3.97], [4.53, 5.16, 4.9], [1.66, 8.35, 1.94], [7.95, 7.83, 2.76], [9.66, 6.77, 1.75], [3.81, 6.74, 6.74], [4.53, 0.53, 7.9], [9.24, 3.63, 7.93], [1.54, 6.48, 0.33], [5.27, 3.31, 3.54], [0.25, 5.84, 6.11], [5.48, 4.91, 7.28], [4.46, 9.78, 0.53], [3.28, 6.73, 2.98], [5.46, 5.9, 10.05], [1.58, 10.04, 3.88], [4.79, 7.76, 4.5], [5.14, 5.27, 2.26], [7.79, 6.0, 6.24], [4.26, 8.06, 8.78], [8.58, 0.09, 0.31], [9.41, 5.51, 9.84], [6.13, 3.46, 1.01], [1.32, 4.05, 4.7], [9.67, 9.37, 2.62], [3.5, 1.61, 3.75], [9.74, 4.07, 1.57], [9.12, 6.96, 7.99], [6.7, 5.74, 3.91], [1.54, 2.64, 2.73], [1.67, 2.97, 8.26], [10.03, 8.21, 9.92], [7.57, 5.33, 1.59], [2.18, 2.06, 5.83], [1.8, 7.46, 8.14], [9.46, 9.44, 5.13], [6.64, 3.83, 5.37], [2.12, 0.72, 1.54], [7.74, 1.56, 5.84], [3.39, 9.87, 5.47], [3.06, 1.48, 9.53], [1.58, 8.34, 5.94]], "Fe": [[7.2, 7.88, 4.91], [9.05, 5.58, 3.8], [6.07, 1.39, 9.94], [8.31, 2.83, 0.07], [2.08, 3.73, 0.56], [2.32, 6.16, 5.0], [7.32, 4.91, 9.04], [9.65, 1.61, 1.96], [5.67, 0.22, 4.99], [3.23, 4.19, 2.87], [8.23, 0.91, 8.24], [1.28, 5.43, 2.59], [5.79, 1.19, 2.58], [7.7, 7.38, 0.23], [4.47, 3.3, 8.89], [3.06, 4.27, 6.71], [2.1, 0.39, 7.6], [9.97, 1.68, 4.44], [2.16, 9.22, 9.68], [3.99, 2.22, 1.45], [4.86, 2.36, 6.04], [7.78, 3.11, 3.02], [6.44, 9.36, 8.89], [0.47, 1.38, 9.47], [3.66, 7.5, 0.85], [6.74, 9.43, 1.41], [5.33, 8.67, 6.65], [7.82, 9.12, 6.77], [6.61, 2.64, 7.92], [3.39, 5.61, 8.94], [7.81, 0.41, 3.64], [0.06, 9.24, 7.64], [3.99, 9.47, 2.89], [1.06, 5.23, 8.23], [5.7, 7.43, 2.17], [9.01, 3.78, 5.48], [6.43, 7.05, 8.04], [10.02, 1.65, 6.87]]}}, "density": {"method": "The volume that VASP's r²SCAN gave after the learned potential's quench.", "known_error": "Against 31 measured amorphous metals it was 3% high on average, and its root-mean-square error in a change was 9%.", "g_per_cm3": 7.85}}